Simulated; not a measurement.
{"formula": "Ba5OSe4", "space_group": "I4", "property": "large polarons", "method": {"name": "r²SCAN+rVV10, by Fröhlich's model and Feynman's solution of it, from the band masses, the Born charges and the vibrations at Γ, with the response to a field in r²SCAN", "program": "dft", "known_error": "In our tests on six simple semiconductors and halides, the electrons' coupling lay within 20% of the value that follows from measurements in five (listed by Devreese, arXiv:cond-mat/0004497) and was half of it in CuCl (whose measured phonon we took from memory), and holes, edges of d or f bands and compounds of Pb, Bi or Po weren't tested."}, "notes": ["Spin–orbit coupling is left out. Where an edge is made of the levels of Se, other than s levels, it can change that carrier's mass severalfold, and the other values change with the mass.", "Masses are in electron masses, at the polar phonons' energy from each band edge, and α is the Fröhlich coupling. The model leaves out short-range forces, which can trap a carrier whatever its α.", "Here k is in the reciprocal vectors of the cell that is given.", "The remaining notes are on the crystal's structure and ground state.", "The gap in r²SCAN+rVV10 is typically 20 to 30% too narrow, by our tests."], "caution": "Some of these results are doubtful; see the notes after them.", "values": {"electron_frohlich_coupling": null, "electron_polaron_binding_meV": null, "electron_polaron_mass_m_e": null, "hole_frohlich_coupling": 4.76, "hole_polaron_binding_meV": 104, "hole_polaron_mass_m_e": null, "mean_longitudinal_polar_phonon_meV": 20}, "structure": {"cell": {"a": 10.071, "c": 6.557}, "sites": [["Ba", "2a", 0, 0, 0], ["Ba", "8c", 0.0894, 0.2741, 0.4414], ["O", "2a", 0, 0, 0.3828], ["Se", "8c", 0.093, 0.3008, 0.9374]], "relaxed_in": "r²SCAN+rVV10", "starting_structure": "a calculated one from the Alexandria database"}, "ground_state": {"method": "r²SCAN+rVV10", "program": "dft", "energy_above_hull_meV_per_atom": 85, "magnetic_order": "none"}, "notes_on_the_results": {"notes": ["ε∞ is 4.71 and ε₀ is 30.5, and 1/ε∞ − 1/ε₀, as a mean over directions, is 0.176. The longitudinal polar modes that screen most lie between 9 and 35 meV. One mean stands for them only roughly.", "Electrons, at the zone-boundary point k = (1, 0, 0): the conductivity mass is 0.54, and α uses ⟨√m⟩² = 0.58. Summed over the polar modes, α is 3.53, and with a mean phonon of 20 meV the length √(ħ/2mω) is 18.1 Å. The polaron is bound by 75.1 meV, and its mass is 1.3. With the band's anisotropy, the coupling is taken to add to the polaron's mass as α = 3.90 would in a round band. By direction and band, the masses run from about 0.42 to 1.3 or more, so one mass stands for them only roughly. None of these numbers for the electrons counts as a value, since in r²SCAN+rVV10 another valley at the zone-boundary point k = (0.5, 0.5, 0), or a flat stretch of the band, lies within 0.05 eV of their edge, and the model leaves that out.", "Holes, at Γ: the conductivity mass is 0.96, and α uses ⟨√m⟩² = 1.1, over 2 bands. Summed over the polar modes, α is 4.76, and with a mean phonon of 20 meV the length √(ħ/2mω) is 13.2 Å. The polaron is bound by 104 meV, and its mass is 7.3. With the band's anisotropy, the coupling is taken to add to the polaron's mass as α = 6.15 would in a round band. The bands' mixing, which is left out, would make the polaron heavier. By direction and band, the masses run from about 0.27 to 5.6 or more, so one mass stands for them only roughly. The polaron's mass counts as no value, since at so strong a coupling it rises steeply with any error in α, and the carrier may trap itself."]}, "run_times": {"this_property": ["r²SCAN+rVV10 finite-difference Γ-point phonons with their ground state (10 atoms, 45 k-points): 1.8 min on 16 vCPUs (Intel Xeon).", "r²SCAN DFPT permittivity and Born charges with their ground state (10 atoms, 45 k-points, further k-points of its own for the field's response): 29 s on 16 vCPUs (AMD EPYC).", "r²SCAN+rVV10 single point with band energies, 2 runs (10 atoms, 32 k-points, bands at 49 k-points): 13 to 15 s each on 16 vCPUs (Intel Xeon).", "r²SCAN+rVV10 single point with band energies, 5 runs (10 atoms, 32 k-points): from 16 s (bands at 5 k-points) to 26 s (bands at 15 k-points) on 4 vCPUs (Intel Xeon), summing to 1.7 min.", "Together these used 50 vCPU-minutes."]}}